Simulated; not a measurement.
{"formula": "AgCd2AlO4", "space_group": "I-42m", "property": "point defect", "of": {"defect": "Ag on Cd's site"}, "method": {"name": "HSE06 supercell at one k-point, with the atoms held where r²SCAN left them after a search in PBEsol, and corrected for its size", "program": "VASP 6.6.1, with our DFT code for the band gap and the permittivities, and pydefect 0.10.1 for the correction", "known_error": "This sort of defect wasn't checked systematically, but donors' levels deeper than 0.1 eV were 0.3 eV from measured ones on average, and anion vacancies' 0.5 eV; it binds localised holes less deeply than our study in r²SCAN, by up to 2 eV in the widest gaps."}, "notes": ["Charges from +1 to −3 were calculated, in a supercell of 64 atoms whose images lie 10.2 Å apart. There, at one mean-value k-point, away from Γ, VASP relaxed 18 defect structures with PBEsol, and then, with r²SCAN, the best at each charge that the defect held. A relaxation stops, often at its first step in the second functional, once it is predicted to gain under 4 meV more in the first or 8 meV in the second, and that gain is counted. One that runs out of steps may have up to 50 meV left. The size correction (after Kumagai and Oba) uses a static permittivity of 9.7 to 19.1 by axis.", "VASP then ran HSE06 on four of the defect's structures and on the perfect cell, with the atoms held. Those are the states that were stable in r²SCAN or might become so, with any other spin that lay lowest in PBEsol but that neither of the two could hold, and the hybrid hasn't tested any other charge. The valence-band top is the perfect cell's highest level, moved by r²SCAN's step from its k-point to the true top, and the gap of 1.4 eV is HSE06's by our DFT code.", "Where Ag has a partly filled d or f shell, its levels are less sure, since its structures and spins come from semilocal functionals, and a hybrid too can misplace such a shell.", "Each charge's spin was chosen at a k-point that splits degenerate levels, and in PBEsol unless another came close there, so a higher one may be the true one. Only the nearest neighbours are listed, so longer bonds may be left out.", "The remaining notes are on the crystal's structure and ground state.", "r²SCAN puts Cu's and Ag's filled d levels too high, so such a compound's gap is typically 0.8 to 1.5 eV too narrow, and can close."], "caution": "Some of these results are doubtful; see the notes after them.", "values": {"host_band_gap_eV": 1.36, "stable_charges": [1, 0, -1], "further_charges_may_be_stable": true, "transition_levels": [{"charges": "+1/0", "above_valence_band_eV": 0.07, "below_conduction_band_eV": 1.29}, {"charges": "0/-1", "above_valence_band_eV": 0.7, "below_conduction_band_eV": 0.66}]}, "structure": {"cell": {"a": 5.116, "c": 8.756}, "sites": [["Ag", "2a", 0, 0, 0], ["Cd", "4d", 0, 0.5, 0.25], ["Al", "2b", 0, 0, 0.5], ["O", "8i", 0.2011, 0.2011, 0.3854]], "relaxed_in": "r²SCAN", "starting_structure": "a calculated one from the Alexandria database"}, "ground_state": {"method": "r²SCAN", "program": "our DFT code", "energy_above_hull_meV_per_atom": 93, "magnetic_order": "none"}, "notes_on_the_results": {"notes": ["As the Fermi level rises through the gap, the defect's charge goes from +1 to 0, then −1. (+1/0) lies 0.07 eV above the valence-band top and 1.29 eV below the conduction-band bottom. (0/−1) lies 0.70 eV above the valence-band top and 0.66 eV below the conduction-band bottom.", "Counting from the valence-band top, the study from r²SCAN's energies, in the same gap, has (0/−1) at 0.95 eV. That study's energy at a charge of 0 isn't plain r²SCAN's, whose self-interaction tends to spread a carrier. The trapped hole's energy is taken from its orbital, as calculated in the same structure without that carrier.", "At a charge of −1, it has 4 O at 2.32 to 2.35 Å, where Cd had 4 O at 2.19 Å. At a charge of 0, with one unpaired electron and 56% of the atoms' spin on one Ag and one O, it has 4 O at 2.16 to 2.40 Å, where Cd had 4 O at 2.19 Å. At a charge of +1, with two unpaired electrons, it has 4 O at 2.22 to 2.28 Å, where Cd had 4 O at 2.19 Å.", "With self-interaction taken out, the study in r²SCAN traps a hole 0.95 eV from the valence-band top, at a charge of 0. Methods can differ by half an eV or more on such a carrier, even on one structure.", "No starting structure put a second hole into the first one's distortion, so a state with two may lie lower than any here, which would deepen its level or add one.", "The level (+1/0) lies so near the valence-band top that the charge +1 may not be stable."]}, "run_times": {"this_property": ["Our DFT code, r²SCAN single point (8 atoms, 75 k-points): 6 s on 4 vCPUs (AMD EPYC).", "Our DFT code, HSE06 single point with band energies (8 atoms, 147 k-points, bands at 2 k-points): 8.9 min on 16 vCPUs (AMD EPYC).", "Our DFT code, r²SCAN single point with band energies (8 atoms, 6×6×6 k-mesh, bands at 4 k-points): 7 s on 4 vCPUs (AMD EPYC).", "Our DFT code, r²SCAN DFPT Γ-point phonons, permittivity and Born charges with their ground state (8 atoms, 300 k-points, 9×9×9 k-mesh for the density and further k-points of its own for the field's response): 67 s on 16 vCPUs (AMD EPYC).", "Our DFT code, r²SCAN DFPT Γ-point phonons with their ground state (8 atoms, 12×12×12 k-mesh): 79 s on 16 vCPUs (AMD EPYC).", "pydefect, finite-size charge corrections, 27 runs: 2 to 3 s each on 4 vCPUs (AMD EPYC), summing to 59 s.", "Its runs, timed or not, include those on the perfect crystal, and the semilocal search for the defect's structures."]}}